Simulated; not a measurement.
{"formula": "Mn5Ge3", "space_group": "I4/mcm", "property": "electric field gradients and quadrupole couplings", "method": {"name": "r²SCAN", "program": "dft", "known_error": "In our tests on 74 crystals, none a known magnet or with a U, 83 quadrupole couplings lay typically 10% from the measured ones, but small ones can be far off, and in four salts with nearly degenerate d orbitals Fe's Mössbauer splittings were mostly 1.6 to 3 times too large."}, "notes": ["The gradients are for atoms at rest. Vzz is the tensor's principal value of largest size. A coupling is the size of eQVzz/h, for the isotope's tabulated quadrupole moment Q (Stone, IAEA, INDC(NDS)-0833, 2021). A site's number counts its element's sites in the structure's order.", "The gradients are those of the magnetic state, whose order, uneven filling of the orbitals or slight distortion can give a site a gradient or an asymmetry that the structure's symmetry forbids. Where it makes a site's atoms differ, the largest is given. An NQR line leaves out the hyperfine field of that order, which would split it.", "The remaining notes are on the crystal's structure and ground state.", "r²SCAN can give a metal moments that are too large, or that the real one lacks, and can choose the wrong order.", "r²SCAN's large moments on Mn made several metals' volumes over 5% too large in our tests."], "caution": "Some of these results are doubtful; see the notes after them.", "values": {"sites": {"Mn1": {"Vzz_1e21_V_per_m2": -5.01, "asymmetry": 0.0, "Vzz_axis": "along c (towards a neighbouring Mn)", "isotope": "55Mn", "quadrupole_coupling_size_MHz": 40.0, "highest_NQR_line_MHz": 12.0}, "Mn2": {"Vzz_1e21_V_per_m2": -2.2, "asymmetry": 0.83, "Vzz_axis": "at right angles to c (towards a neighbouring Mn)", "isotope": "55Mn", "quadrupole_coupling_size_MHz": 17.5, "highest_NQR_line_MHz": 4.77}, "Ge1": {"Vzz_1e21_V_per_m2": 9.15, "asymmetry": 0.0, "isotope": "73Ge", "quadrupole_coupling_size_MHz": 43.3, "highest_NQR_line_MHz": 7.22}, "Ge2": {"Vzz_1e21_V_per_m2": 9.72, "asymmetry": 0.23, "isotope": "73Ge", "quadrupole_coupling_size_MHz": 46.1, "highest_NQR_line_MHz": 7.64}}}, "structure": {"cell": {"a": 9.571, "c": 5.131}, "sites": [["Mn", "4b", 0, 0.5, 0.25], ["Mn", "16k", 0.0753, 0.2258, 0], ["Ge", "4a", 0, 0, 0.25], ["Ge", "8h", 0.1628, 0.6628, 0]], "relaxed_in": "r²SCAN", "starting_structure": "a guess, made by putting other elements into another crystal's structure, and relaxing or resizing it with learned potentials"}, "ground_state": {"method": "r²SCAN", "program": "dft", "energy_above_hull_meV_per_atom": 22, "magnetic_order": "antiferromagnetic"}, "notes_on_the_results": {"notes": ["By Löwdin's projections, Mn1's d orbitals hold 5.78 electrons, and dxy + dx²−y² − (dxz + dyz)/2 − dz² is −0.14, with z along the axis of Vzz; Mn2's d orbitals hold 5.68 electrons, and dxy + dx²−y² − (dxz + dyz)/2 − dz² is −0.09, with z along the axis of Vzz. These counts move charge from anions to cations, so they compare only between sites with like neighbours, and to about 0.03 electron. A positive imbalance makes Vzz more positive, but uneven p orbitals, which aren't counted, often outweigh it.", "At Ge1 and Ge2, a coarser mesh of k-points may change the gradient by up to a quarter, or by 0.04 × 10²¹ V/m² where it is small.", "Where the asymmetry is near 1, Vzz's sign and axis say little.", "The remaining notes are on the crystal's structure and ground state.", "The crystal lies 22 meV per atom above another structure of this formula, one from the Materials Project in space group P6_3/mcm.", "Against the structure on which the magnetic orders were first compared, the lowest one's relaxation strains the crystal by up to 2.5% and shifts atoms by up to 0.04 Å."]}, "run_times": {"this_property": ["r²SCAN single point with electric field gradients, 2 runs (32 atoms, spin-polarised): 28 s (108 k-points) and 1.7 min (250 k-points) on 16 vCPUs.", "r²SCAN single point (32 atoms, 180 k-points, spin-polarised): 53 s on 16 vCPUs (AMD EPYC).", "Together these used 49 vCPU-minutes."]}}